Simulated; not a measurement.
{"formula": "Rb2Na2SI2", "space_group": "I4/mmm", "property": "Bader charges", "method": {"name": "r²SCAN+rVV10, with Bader's analysis of the density", "program": "our DFT code", "known_error": "In our tests on over 100 crystals, our DFT code's and VASP's mean charges of an element differed by 0.01 e in the median, and by about 0.3 e at most, in perchlorates, where our DFT code's match a calculation with all the electrons."}, "notes": ["A Bader charge is not an oxidation state: in a salt it's usually smaller, and in an alloy it also counts how the atoms share the space.", "Our own script averages the atoms' charges, and gives any maximum of the density on a bond between two like atoms of a non-metal or metalloid to those atoms.", "The values leave out spin–orbit coupling.", "The remaining notes are on the crystal's structure and ground state.", "The gap in r²SCAN+rVV10 is typically 20 to 30% too narrow, by our tests."], "structure": {"cell": {"a": 5.257, "c": 18.979}, "sites": [["Rb", "4e", 0, 0, 0.1665], ["Na", "4c", 0, 0.5, 0], ["S", "2a", 0, 0, 0], ["I", "4e", 0, 0, 0.3615]], "relaxed_in": "r²SCAN+rVV10", "starting_structure": "a calculated one from the Alexandria database"}, "values": {"mean_charges_e": {"Rb": 0.81, "Na": 0.85, "S": -1.58, "I": -0.86}, "mean_basin_volumes_Å3": {"Rb": 30.9, "Na": 11.2, "S": 43.1, "I": 64.5}}, "ground_state": {"method": "r²SCAN+rVV10", "program": "our DFT code", "energy_above_hull_meV_per_atom": 76, "magnetic_order": "none"}, "notes_on_the_results": {"notes": ["The basins leave out 2% of the cell, where the density is under 0.001 electrons per bohr³."]}, "run_times": {"this_property": ["Our DFT code, r²SCAN+rVV10 single point with Bader charges (7 atoms, 147 k-points): 15 s on 4 vCPUs (Intel Xeon)."]}}